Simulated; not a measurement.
{"formula": "LaAuSb2", "space_group": "P4/nmm", "property": "stiffness", "units": {"bulk modulus": "GPa", "isotropic shear modulus": "GPa", "isotropic Young's modulus": "GPa", "elastic constant C₁₁": "GPa", "elastic constant C₁₂": "GPa", "elastic constant C₁₃": "GPa", "elastic constant C₃₃": "GPa", "elastic constant C₄₄": "GPa", "elastic constant C₆₆": "GPa"}, "notes": ["The starting structure is a measured one from the Crystallography Open Database, with 8 atoms in the primitive cell.", "A method without structure_from relaxed the crystal itself. Its time sums all of its runs on this crystal, with any search of magnetic orders. A method with structure_from starts from that ground state, whose runs its time leaves out, and so does one with relaxed_again_from, which then relaxes the crystal by its own method. Runs on elements and free atoms, which many crystals share, are mostly left out too. Machines differ, so like runs' times can differ severalfold. K-points are counted before symmetry."], "calculated": {"learned potentials": [{"method": "PET-MAD, Reuss's bound at 300 K, on a structure that the potential relaxed and DFT didn't", "program": "the learned potential PET-MAD", "relaxed_again_from": "r²SCAN+rVV10", "calculation": "quasi-harmonic phonons in a learned potential", "values": {"bulk modulus": 60.5}, "details": {"bulk modulus": "and 64.0 at 0 K without vibrations"}, "vCPU_hours": 0.18, "longest_run": "The learned potential PET-MAD, relaxation, and quasi-harmonic phonons in supercells (8-atom unit cell): 2.5 min on 4 vCPUs (AMD EPYC)"}], "the local density approximation": [{"method": "LDA", "program": "our DFT code", "structure_from": "LDA", "calculation": "small strains", "values": {"bulk modulus": 79.7, "elastic constant C₁₁": 130, "elastic constant C₁₂": 55.6, "elastic constant C₁₃": 63.6, "elastic constant C₃₃": 96.2, "elastic constant C₆₆": 48.1}, "vCPU_hours": 1.7, "longest_run": "Our DFT code, LDA relaxation in a fixed cell for the elastic constants (8 atoms, 1,792 k-points, 6 steps): 3.4 min on 16 vCPUs (Intel Xeon)"}], "GGAs": [{"method": "AM05", "program": "VASP 6.6.1", "structure_from": "AM05", "calculation": "small strains", "values": {"bulk modulus": 72.7, "elastic constant C₁₁": 122, "elastic constant C₁₂": 52.2, "elastic constant C₁₃": 55.5, "elastic constant C₃₃": 90.2, "elastic constant C₆₆": 47.5}}, {"method": "PBE", "program": "our DFT code", "structure_from": "PBE", "calculation": "small strains", "values": {"bulk modulus": 65.1, "elastic constant C₁₁": 107, "elastic constant C₁₂": 46.4, "elastic constant C₁₃": 50.6, "elastic constant C₃₃": 81.1}, "vCPU_hours": 1.5, "longest_run": "Our DFT code, PBE relaxation in a fixed cell for the elastic constants (8 atoms, 1,575 k-points, 8 steps): 98 s on 16 vCPUs (AMD EPYC)"}, {"method": "PBEsol", "program": "our DFT code", "structure_from": "PBEsol", "calculation": "small strains", "values": {"bulk modulus": 74.8, "elastic constant C₁₁": 123, "elastic constant C₁₂": 53.0, "elastic constant C₁₃": 58.5, "elastic constant C₃₃": 92.1, "elastic constant C₆₆": 44.7}, "vCPU_hours": 1.1, "longest_run": "Our DFT code, PBEsol relaxation in a fixed cell for the elastic constants (8 atoms, 1,575 k-points, 6 steps): 98 s on 16 vCPUs (AMD EPYC)"}, {"method": "PBEsol, Reuss's bound at 300 K, on the crystal relaxed again in that", "program": "Our DFT code; the learned potential PET-MAD; the learned potential PET-OMat", "relaxed_again_from": "r²SCAN+rVV10", "calculation": "quasi-harmonic phonons", "notes": ["Learned potentials only chose its wavevectors and screened its stability."], "values": {"bulk modulus": 69.9}, "details": {"bulk modulus": "and 74.0 at 0 K without vibrations"}, "vCPU_hours": 2.0, "longest_run": "Our DFT code, PBEsol single point (32 atoms, 48 k-points): 60 s on 16 vCPUs (AMD EPYC)"}, {"method": "revPBE", "program": "our DFT code", "structure_from": "revPBE", "calculation": "small strains", "values": {"bulk modulus": 61.5, "isotropic shear modulus": 27.6, "isotropic Young's modulus": 72.0, "isotropic Poisson's ratio": 0.305, "elastic constant C₁₁": 104, "elastic constant C₁₂": 43.4, "elastic constant C₁₃": 47.1, "elastic constant C₃₃": 75.4, "elastic constant C₄₄": 27.0, "elastic constant C₆₆": 39.7}, "vCPU_hours": 12, "longest_run": "Our DFT code, revPBE relaxation in a fixed cell for the elastic constants (8 atoms, 5,290 k-points, 6 steps): 17 min on 16 vCPUs (Intel Xeon)", "notes_on_the_results": {"notes": ["The strained cells have a Gaussian smearing of 0.1 eV, on a k-mesh whose supercell is about 100 Å across."]}}, {"method": "RPBE", "program": "our DFT code", "structure_from": "RPBE", "calculation": "small strains", "values": {"bulk modulus": 59.9, "isotropic shear modulus": 26.9, "isotropic Young's modulus": 70.1, "isotropic Poisson's ratio": 0.305, "elastic constant C₁₁": 102, "elastic constant C₁₂": 42.0, "elastic constant C₁₃": 45.7, "elastic constant C₃₃": 73.5, "elastic constant C₄₄": 26.1, "elastic constant C₆₆": 38.5}, "vCPU_hours": 6.1, "longest_run": "Our DFT code, RPBE relaxation in a fixed cell for the elastic constants (8 atoms, 5,290 k-points, 6 steps): 14 min on 16 vCPUs (Intel Xeon)", "notes_on_the_results": {"notes": ["The strained cells have a Gaussian smearing of 0.1 eV, on a k-mesh whose supercell is about 100 Å across."]}}], "GGAs with dispersion forces": [{"method": "BEEF-vdW", "program": "VASP 6.6.1", "structure_from": "BEEF-vdW", "calculation": "small strains", "values": {"bulk modulus": 59.6, "elastic constant C₁₁": 98.1, "elastic constant C₁₂": 41.0, "elastic constant C₁₃": 46.2, "elastic constant C₃₃": 76.4}}, {"method": "optB86b-vdW", "program": "VASP 6.6.1", "structure_from": "optB86b-vdW", "calculation": "small strains", "values": {"bulk modulus": 70.8, "elastic constant C₁₁": 114, "elastic constant C₁₂": 51.2, "elastic constant C₁₃": 55.8, "elastic constant C₃₃": 87.4, "elastic constant C₆₆": 44.2}}, {"method": "PBE+D3", "program": "our DFT code", "structure_from": "PBE+D3", "calculation": "small strains", "values": {"bulk modulus": 74.1, "elastic constant C₁₁": 121, "elastic constant C₁₂": 54.0, "elastic constant C₁₃": 58.0, "elastic constant C₃₃": 90.2, "elastic constant C₆₆": 47.1}, "vCPU_hours": 1.4, "longest_run": "Our DFT code, PBE+D3 relaxation in a fixed cell for the elastic constants (8 atoms, 1,575 k-points, 5 steps): 2.5 min on 16 vCPUs (AMD EPYC)"}, {"method": "rev-vdW-DF2", "program": "VASP 6.6.1", "structure_from": "rev-vdW-DF2", "calculation": "small strains", "values": {"bulk modulus": 69.7, "elastic constant C₁₁": 112, "elastic constant C₁₂": 49.8, "elastic constant C₁₃": 55.2, "elastic constant C₃₃": 86.0, "elastic constant C₆₆": 43.1}}, {"method": "revPBE+D3", "program": "our DFT code", "structure_from": "revPBE+D3", "calculation": "small strains", "values": {"bulk modulus": 77.0, "isotropic shear modulus": 36.3, "isotropic Young's modulus": 94.1, "isotropic Poisson's ratio": 0.296, "elastic constant C₁₁": 126, "elastic constant C₁₂": 57.7, "elastic constant C₁₃": 59.7, "elastic constant C₃₃": 92.9, "elastic constant C₄₄": 40.3, "elastic constant C₆₆": 53.3}, "vCPU_hours": 1.0, "longest_run": "Our DFT code, revPBE+D3 relaxation in a fixed cell for the elastic constants (8 atoms, 1,575 k-points, 5 steps): 60 s on 16 vCPUs (AMD EPYC)"}, {"method": "rVV10", "program": "VASP 6.6.1", "structure_from": "rVV10", "calculation": "small strains", "values": {"bulk modulus": 63.5, "elastic constant C₁₁": 99.9, "elastic constant C₁₂": 45.8, "elastic constant C₁₃": 51.2, "elastic constant C₃₃": 78.3}}, {"method": "vdW-DF-cx", "program": "VASP 6.6.1", "structure_from": "vdW-DF-cx", "calculation": "small strains", "values": {"bulk modulus": 74.2, "elastic constant C₁₁": 120, "elastic constant C₁₂": 53.6, "elastic constant C₁₃": 58.5, "elastic constant C₃₃": 90.8, "elastic constant C₆₆": 47.5}}, {"method": "vdW-DF3-opt2", "program": "VASP 6.6.1", "structure_from": "vdW-DF3-opt2", "calculation": "small strains", "values": {"bulk modulus": 70.6, "elastic constant C₁₁": 114, "elastic constant C₁₂": 50.5, "elastic constant C₁₃": 56.0, "elastic constant C₃₃": 87.1, "elastic constant C₆₆": 43.8}}], "meta-GGAs": [{"method": "LAK", "program": "VASP 6.6.1", "structure_from": "LAK", "calculation": "small strains", "values": {"bulk modulus": 59.5, "elastic constant C₁₁": 104, "elastic constant C₁₂": 39.2, "elastic constant C₁₃": 43.3, "elastic constant C₃₃": 79.1}}, {"method": "MS2", "program": "VASP 6.6.1", "structure_from": "MS2", "calculation": "small strains", "values": {"bulk modulus": 72.8, "elastic constant C₁₁": 123, "elastic constant C₁₂": 54.9, "elastic constant C₁₃": 54.8, "elastic constant C₃₃": 89.1, "elastic constant C₆₆": 47.8}}, {"method": "r²SCAN", "program": "VASP 6.6.1", "structure_from": "r²SCAN", "calculation": "small strains", "values": {"bulk modulus": 68.5, "elastic constant C₁₁": 117, "elastic constant C₁₂": 46.8, "elastic constant C₁₃": 49.7, "elastic constant C₃₃": 92.6}}, {"method": "r²SCAN+rVV10, Reuss's bound at 300 K", "program": "Our DFT code; the learned potential PET-MAD; the learned potential PET-OMat", "structure_from": "r²SCAN+rVV10", "calculation": "quasi-harmonic phonons", "notes": ["Learned potentials only chose its wavevectors and screened its stability."], "values": {"bulk modulus": 69.4}, "details": {"bulk modulus": "and 73.7 at 0 K without vibrations"}, "vCPU_hours": 5.7, "longest_run": "Our DFT code, r²SCAN+rVV10 single point (32 atoms, 48 k-points): 6.1 min on 16 vCPUs (Intel Xeon)"}, {"method": "SCAN", "program": "VASP 6.6.1", "structure_from": "SCAN", "calculation": "small strains", "values": {"bulk modulus": 70.8, "elastic constant C₁₁": 120, "elastic constant C₁₂": 47.4, "elastic constant C₁₃": 54.9, "elastic constant C₃₃": 87.9}}], "hybrid functionals": [{"method": "HSE06+D3", "program": "our DFT code", "structure_from": "HSE06+D3", "calculation": "small strains in HSE06", "notes": ["Our DFT code strained the relaxed crystal in HSE06+D3. Its stresses are corrected for a coarse k-mesh by runs of r²SCAN+rVV10.", "Those differ slightly, which adds to the error of any difference between the runs, and can by itself fail a check."], "values": {"bulk modulus": 85.1, "isotropic shear modulus": 45.7, "isotropic Young's modulus": 116, "isotropic Poisson's ratio": 0.272, "elastic constant C₁₁": 151, "elastic constant C₁₂": 66.0, "elastic constant C₁₃": 57.4, "elastic constant C₃₃": 112, "elastic constant C₄₄": 45.2, "elastic constant C₆₆": 65.8}, "vCPU_hours": 9.4, "longest_run": "Our DFT code, HSE06+D3 relaxation in a fixed cell for the elastic constants (8 atoms, 64 k-points, 5 steps): 4.8 min on 16 vCPUs (AMD EPYC)", "notes_on_the_results": {"notes": ["With 147 k-points on the coarse mesh in place of 64, the bulk and shear moduli are 85.0 and 44.7 GPa, and single strains' stiffnesses move by up to 6%."]}}, {"method": "HSEsol", "program": "our DFT code", "structure_from": "HSEsol", "calculation": "small strains in a hybrid", "notes": ["Our DFT code strained the relaxed crystal in HSEsol. Its stresses are corrected for a coarse k-mesh by runs of r²SCAN.", "Those differ slightly, which adds to the error of any difference between the runs, and can by itself fail a check."], "values": {"bulk modulus": 78.4, "isotropic shear modulus": 39.2, "isotropic Young's modulus": 101, "isotropic Poisson's ratio": 0.286, "elastic constant C₁₁": 140, "elastic constant C₁₂": 58.3, "elastic constant C₁₃": 53.1, "elastic constant C₃₃": 105, "elastic constant C₄₄": 35.8, "elastic constant C₆₆": 54.9}, "vCPU_hours": 12, "longest_run": "Our DFT code, HSEsol single point for the elastic constants (8 atoms, 147 k-points): 9.8 min on 16 vCPUs (AMD EPYC)", "notes_on_the_results": {"notes": ["With 147 k-points on the coarse mesh in place of 64, the bulk and shear moduli are 78.4 and 38.5 GPa, and single strains' stiffnesses move by up to 6%."]}}], "the RPA": [{"method": "RPA", "program": "VASP 6.6.1; our DFT code", "structure_from": "r²SCAN+rVV10", "calculation": "the RPA on the bulk modulus", "uncertainty_of_the_calculation": {"bulk modulus": 6.7}, "values": {"bulk modulus": 78.4}}]}, "without_a_value": [{"methods": ["small strains in HSE06, on HSE06 in our DFT code"], "why": "It ran, and gave no value of this that we count. Its report says: There are no elastic constants in HSE06. A strained cell's energy doesn't fit a stress that is linear in the strain, as happens near an instability. That was in r²SCAN at HSE06's lattice, where the cells are first relaxed, so none was run in HSE06."}, {"methods": ["small strains in a hybrid, on PBE0 in our DFT code"], "why": "It ran, and gave no value of this that we count. Its report says: There are no elastic constants in PBE0. A strained cell's energy doesn't fit a stress that is linear in the strain, as happens near an instability. That was in r²SCAN at PBE0's lattice, where the cells are first relaxed, so none was run in PBE0."}, {"methods": ["small strains in a hybrid, on B3LYP in our DFT code"], "why": "It ran, and gave no value of this that we count. Its report says: There are no elastic constants in B3LYP. A strained cell's energy doesn't fit a stress that is linear in the strain, as happens near an instability. That was in r²SCAN at B3LYP's lattice, where the cells are first relaxed, so none was run in B3LYP."}, {"methods": ["small strains in a hybrid, on r²SCANh in our DFT code"], "why": "It ran, and gave no value of this that we count. Its report says: There are no elastic constants in r²SCANh. A strained cell's energy doesn't fit a stress that is linear in the strain, as happens near an instability. That was in r²SCAN at r²SCANh's lattice, where the cells are first relaxed, so none was run in r²SCANh."}, {"methods": ["small strains in a hybrid, on r²SCAN0 in our DFT code"], "why": "It ran, and gave no value of this that we count. Its report says: There are no elastic constants in r²SCAN0. A strained cell's energy doesn't fit a stress that is linear in the strain, as happens near an instability. That was in r²SCAN at r²SCAN0's lattice, where the cells are first relaxed, so none was run in r²SCAN0."}, {"methods": ["AFQMC on the volume"], "why": "Our set-up doesn't run it: AFQMC isn't set up for La, for want of an atomic dataset with which its Hartree–Fock and RPA parts are known to be sound."}, {"methods": ["small strains, on BLYP in our DFT code"], "why": "It ran, and gave no value of this that we count. Its report says: Stiffness: no reliable result. Two cells with opposite strains lie on average 2.41 meV per atom lower than they would if their stress were linear in the strain, so the stresses give no reliable elastic constants. That happens where a strain of that size tips the atoms towards another arrangement."}, {"methods": ["small strains, on vdW-DF2 in VASP", "small strains, on optB88-vdW in VASP"], "why": "It ran, and gave no value of this that we count. Its report says: Stiffness: no result. A strained cell's calculation didn't finish."}, {"methods": ["quasi-harmonic phonons in a learned potential (potential: PET-OMAD)"]}, {"methods": ["quasi-harmonic phonons in a learned potential (potential: PET-OMat)"], "why": "It ran, and gave no value of this that we count. Its report says: The bulk modulus, 60.9 GPa in the static crystal, rises with that, where a crystal's usually falls. So the 63.9 GPa that it comes to when warm isn't counted as a result, and the coefficients, which are divided by it, are less sure."}, {"methods": ["small strains, on OFR2 in VASP"], "why": "Our set-up doesn't run it: It has no ground state to start from."}]}